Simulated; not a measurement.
{"formula": "CaMgCo2F8", "space_group": "Cmmm", "property": "magnetic ground state among collinear orders", "method": {"name": "r²SCAN+U (U = 2.3 eV on Co)", "program": "dft", "known_error": "On oxides and halides with a U in our tests, it told rightly whether a magnet has a net moment or is an antiferromagnet in 158 of 184, missed measured ordered moments by 0.3 μB on average, and gave an order to 10 of 11 that really have none. Its competing phases and elements may have used one too. Put on one zero, their energies agreed within 0.13 meV per atom in nine of ten, but about one magnetic run in fifty ended in another state."}, "notes": ["The moments are spins alone, and a site's is that within a sphere whose radius is about 0.4 of its atom's shortest bond.", "A label such as F2 counts that element's sites, in the structure's order.", "In our tests on five chlorides and bromides, the gap in r²SCAN with a U was up to 1.5 eV too narrow. We have tested no fluoride, whose gap may be several eV too narrow."], "caution": "Some of these results are doubtful; see the notes after them.", "values": {"magnetic_order": "antiferromagnetic", "kind_of_order_is_decided_in_this_method": true, "net_moment_μB_per_formula_unit": 0.0, "site_moments_μB": {"Co": [2.64, -2.64], "F2": [0.05, -0.05]}, "list_of_orders": [{"order": "the ground state's order (spins opposed in none of the Co–Co pairs at 3.12 Å, all at 3.39 Å and half at 4.78 Å)", "energy_meV_per_magnetic_atom": -2.9}, {"order": "spins opposed in none of the Co–Co pairs at 3.12 Å, all at 3.39 Å and all at 4.78 Å", "energy_meV_per_magnetic_atom": -2.7}, {"order": "spins opposed in none of the Co–Co pairs at 3.12 Å, all at 3.39 Å and none at 4.78 Å", "energy_meV_per_magnetic_atom": -2.5}, {"order": "spins opposed in all of the Co–Co pairs at 3.12 Å, all at 3.39 Å and half at 4.78 Å", "energy_meV_per_magnetic_atom": -2.0}, {"order": "parallel spins", "energy_meV_per_magnetic_atom": 0}]}, "structure": {"cell": {"a": 6.7, "b": 6.831, "c": 6.514}, "sites": [["Ca", "2a", 0, 0, 0], ["Mg", "2d", 0, 0, 0.5], ["Co", "4l", 0, 0.5, 0.2604], ["F", "4i", 0, 0.3216, 0], ["F", "4j", 0, 0.2992, 0.5], ["F", "8o", 0.2, 0, 0.2747]], "relaxed_in": "r²SCAN+U (U = 2.3 eV on Co)", "starting_structure": "a calculated one from the Alexandria database"}, "ground_state": {"method": "r²SCAN+U", "program": "dft", "energy_above_hull_meV_per_atom": 39}, "notes_on_the_results": {"notes": ["By their coarse meshes of k-points, the list's energies can be several meV off.", "Spins are parallel out to 3.12 Å, and opposed in all of the Co–Co pairs at 3.39 Å and in half at 4.78 Å. The spins form (111) layers 1.9 to 2.0 Å apart, two up and two down.", "This is the lowest state found from 13 collinear starts. The list's distances and energies, per Co, are from rougher runs with fewer k-points, on the structure relaxed from parallel spins. With the full k-points, and relaxed only where that promised a gain, this state lies 2.9 meV per Co below parallel spins. Relaxing this order promised next to no gain, so its structure is the one to which the parallel start relaxed. The list leaves out further states, from −2.0 up.", "The electrons with a U may settle in several states, and this is the lowest that a search found in this cell."]}}